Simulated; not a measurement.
{"formula": "CaCdUF8", "space_group": "I-4m2", "property": "electric field gradients and quadrupole couplings", "method": {"name": "r²SCAN+U (U = 1 eV on uranium)", "program": "dft", "known_error": "In our tests on 74 crystals, none a known magnet or with a U, 83 quadrupole couplings lay typically 10% from the measured ones, but small ones can be far off, and in four salts with nearly degenerate d orbitals Fe's Mössbauer splittings were mostly 1.6 to 3 times too large."}, "notes": ["The gradients are for atoms at rest. Vzz is the tensor's principal value of largest size. A coupling is the size of eQVzz/h, for the isotope's tabulated quadrupole moment Q (Stone, IAEA, INDC(NDS)-0833, 2021).", "Spin–orbit coupling is left out, which can move the gradients at and beside U. In our tests it moved some heavy elements' by next to nothing, and Bi's in Bi₂Se₃ by over half.", "The gradients are those of the magnetic state, whose order, uneven filling of the orbitals or slight distortion can give a site a gradient or an asymmetry that the structure's symmetry forbids. Where it makes a site's atoms differ, the largest is given. An NQR line leaves out the hyperfine field of that order, which would split it.", "The remaining notes are on the crystal's structure and ground state.", "The ground state's moments on uranium are the spins alone, without the orbital moments that spin–orbit coupling brings. The real moments on uranium, and their order, may be quite different, or they may vanish.", "In our tests on UO₂, CeO₂ and CeF₃, the gap in r²SCAN+U was about 1 to 3 eV too narrow (against the measured gaps in Chen and Kaltsoyannis, J. Phys. Chem. C 126, 11426, 2022; Lukens et al., Chemical Science, 2023; and Itoh et al., Journal of Luminescence, 2009).", "r²SCAN+U can choose the wrong magnetic order, or give one to a crystal that really has none."], "caution": "Some of these results are doubtful; see the notes after them.", "structure": {"cell": {"a": 5.463, "c": 10.994}, "sites": [["Ca", "2a", 0, 0, 0], ["Cd", "2c", 0, 0.5, 0.25], ["U", "2d", 0, 0.5, 0.75], ["F", "16j", 0.2347, 0.2425, 0.8663]], "relaxed_in": "r²SCAN+U (U = 1 eV on uranium)", "starting_structure": "a calculated one, made by putting other elements into a structure from the Materials Project or the Crystallography Open Database and relaxing it with the learned potential PET-OMat"}, "values": {"sites": {"Ca": {"Vzz_1e21_V_per_m2": -1.26, "asymmetry": 0.0, "Vzz_axis": "along c", "isotope": "43Ca", "quadrupole_coupling_size_MHz": 1.24, "highest_NQR_line_MHz": 0.266}, "Cd": {"Vzz_1e21_V_per_m2": 1.9, "asymmetry": 0.0}, "U": {"Vzz_1e21_V_per_m2": null}, "F": {"Vzz_1e21_V_per_m2": -3.77, "asymmetry": 0.95}}}, "ground_state": {"method": "r²SCAN+U", "program": "dft", "energy_above_hull_meV_per_atom": 79, "magnetic_order": "ferromagnetic", "kind_of_order_is_decided_in_this_method": false}, "notes_on_the_results": {"notes": ["In 10²¹ V/m², Vzz comes out as −8.93 (asymmetry 0.00) at U. That isn't given as a value, since the f shell may be partly filled, and this calculation can't be relied on for which of its orbitals are filled.", "Where the asymmetry is near 1, Vzz's sign and axis say little.", "The remaining notes are on the crystal's structure and ground state.", "The magnetic order is undecided, since the lowest states are too close to rank with confidence.", "The electrons with a U may settle in several states, and this is the lowest that a search found in this cell."]}, "run_times": {"this_property": ["r²SCAN+U single point with electric field gradients (11 atoms, 256 k-points, spin-polarised): 52 s on 4 vCPUs (Intel Xeon)."]}}